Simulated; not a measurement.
{"formula": "Pd2GeSi", "space_group": "Pmn2_1", "property": "plasma frequency and Fermi velocity", "method": {"name": "r²SCAN", "program": "The DFT code and BoltzTraP2 26.3.1", "known_error": "In our tests on 28 metals, its plasma frequencies missed the measured ones by 13% in the median and were mostly too high, most of all in the magnets Fe and FeSn, at 1.7 and 2.6 times the measured."}, "notes": ["BoltzTraP2 interpolated the bands from 287 irreducible k-points. The sums over the Fermi surface are at 300 K, without spin–orbit coupling. The plasma frequency is Drude's, unscreened. All electrons are taken to have one mean free path λ, which isn't calculated. Correlations that make electrons heavier are left out."], "values": {"plasma_frequency_eV": 5.17, "rms_fermi_velocity_1e5_m_per_s": 8.01, "resistivity_times_mean_free_path_1e-16_ohm_m2": 15.2, "lowest_plasma_frequency_eV": 4.86, "highest_plasma_frequency_eV": 5.54, "resistivity_times_mean_free_path_along_best_axis_1e-16_ohm_m2": 12.6, "resistivity_times_mean_free_path_along_worst_axis_1e-16_ohm_m2": 18.7}, "structure": {"cell": {"a": 3.493, "b": 5.707, "c": 6.199}, "sites": [["Pd", "2a", 0, 0.2358, 0], ["Pd", "2a", 0, 0.7576, 0.1181], ["Ge", "2a", 0, 0.5683, 0.7357], ["Si", "2a", 0, 0.0681, 0.3858]], "relaxed_in": "r²SCAN", "starting_structure": "a calculated one from the Open Quantum Materials Database"}, "ground_state": {"method": "r²SCAN", "program": "dft", "energy_above_hull_meV_per_atom": 52, "magnetic_order": "none"}, "notes_on_the_results": {"notes": ["The plasma frequency is 5.54 eV along b, 5.09 along a and 4.86 along c, with a root mean square of 5.17. On their own k-mesh, these sums have 0.25 states per eV and atom at the Fermi level.", "The resistivity times λ is 12.6 × 10⁻¹⁶ Ω m² along b, 15.5 along a and 18.7 along c, with a harmonic mean of 15.2."]}, "run_times": {"this_property": ["r²SCAN single point with band energies (8 atoms, 360 k-points, bands at 117 k-points): 24 s on 4 vCPUs (Intel Xeon).", "r²SCAN single point with band energies, 2 runs (8 atoms, 360 k-points): 10 s (bands at 287 k-points) and 19 s (bands at 320 k-points) on 16 vCPUs (AMD EPYC).", "BoltzTraP2, band interpolation and Boltzmann transport, 2 runs (8 atoms, 4 bands): 7 s (117 irreducible k-points) and 10 s (287 irreducible k-points) on 4 vCPUs (AMD EPYC).", "Together these used 10 vCPU-minutes."]}}